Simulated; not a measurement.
{"formula": "C5H8CuO5", "space_group": "P2_1/c", "property": "Bader charges", "method": {"name": "r²SCAN+rVV10, with Bader's analysis of the density", "program": "our DFT code", "known_error": "In our tests on over 100 crystals, our DFT code's and VASP's mean charges of an element differed by 0.01 e in the median, and by about 0.3 e at most, in perchlorates, where our DFT code's match a calculation with all the electrons."}, "notes": ["Sites are numbered by element in the order of the structure's list, and are given only where an element's atoms differ by 0.05 e or more.", "A Bader charge is not an oxidation state: in a salt it's usually smaller, and in an alloy it also counts how the atoms share the space.", "Our own script averages the atoms' charges, and gives any maximum of the density on a bond between two like atoms of a non-metal or metalloid to those atoms.", "The remaining notes are on the crystal's structure and ground state.", "r²SCAN binds monovalent Cu in oxides too weakly against divalent Cu and the metal, by about 0.1 eV for each Cu atom in our test against measurement. So it makes Cu₂O unstable against CuO and Cu, though the real one is stable.", "Without a U, the gap in r²SCAN+rVV10 of a compound with moments on an open d shell can be several times too narrow.", "r²SCAN+rVV10 can choose the wrong magnetic order, or give one to a crystal that really has none."], "caution": "The crystal's structure or ground state is in some doubt; see the notes after the results.", "structure": {"cell": {"a": 8.591, "b": 8.476, "c": 9.25, "beta": 105.35}, "sites": [["Cu", "4e", 0.1683, 0.1326, 0.3745], ["H", "4e", 0.1467, 0.5802, 0.0712], ["H", "4e", 0.1856, 0.0952, 0.6392], ["H", "4e", 0.192, 0.6382, 0.395], ["H", "4e", 0.3265, 0.732, 0.0183], ["H", "4e", 0.4003, 0.5924, 0.4589], ["H", "4e", 0.4133, 0.5136, 0.8592], ["H", "4e", 0.444, 0.7013, 0.787], ["H", "4e", 0.4709, 0.0322, 0.7723], ["C", "4e", 0.1267, 0.6272, 0.6742], ["C", "4e", 0.2451, 0.1187, 0.0938], ["C", "4e", 0.2719, 0.5581, 0.6261], ["C", "4e", 0.2982, 0.6447, 0.4904], ["C", "4e", 0.4235, 0.5766, 0.759], ["O", "4e", 0.0725, 0.5553, 0.7709], ["O", "4e", 0.0681, 0.7445, 0.1182], ["O", "4e", 0.2031, 0.0199, 0.5645], ["O", "4e", 0.2104, 0.2071, 0.1916], ["O", "4e", 0.2628, 0.1703, 0.9718]], "relaxed_in": "r²SCAN+rVV10", "starting_structure": "a measured one from the Crystallography Open Database"}, "values": {"mean_charges_e": {"Cu": 1.27, "H": 0.19, "C": 0.68, "O": -1.23}, "charges_of_unlike_sites_e": {"H1": 0.66, "H2": 0.65, "H3": 0.04, "H4": 0.03, "H5": 0.02, "H6": 0.01, "H7": 0.03, "H8": 0.05, "C1": 1.71, "C2": 1.69, "C3": 0.03, "C4": 0.0, "C5": -0.02, "O1": -1.21, "O2": -1.27, "O3": -1.24, "O4": -1.23, "O5": -1.21}, "mean_basin_volumes_Å3": {"Cu": 10.2, "H": 5.2, "C": 7.0, "O": 15.0}}, "ground_state": {"method": "r²SCAN+rVV10", "program": "our DFT code", "energy_above_hull_meV_per_atom": 131, "magnetic_order": "ferromagnetic", "kind_of_order_is_decided_in_this_method": false}, "notes_on_the_results": {"notes": ["The remaining notes are on the crystal's structure and ground state.", "The magnetic order is undecided, since the lowest states are too close to rank with confidence."]}, "run_times": {"this_property": ["Our DFT code, r²SCAN+rVV10 single point with Bader charges (76 atoms, 72 k-points, spin-polarised): 1.8 min on 16 vCPUs (AMD EPYC)."]}}